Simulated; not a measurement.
{"formula": "Cs2Te2", "space_group": "Pbam", "property": "dielectric response", "method": {"name": "r²SCAN perturbation theory for the field, and r²SCAN+rVV10 finite displacements for the vibrations, at 0 K", "program": "our DFT code", "known_error": "In our tests against measurements, in r²SCAN, electronic permittivities of main-group and closed-shell compounds were typically 4% too high (65 crystals), and static ones under 20 were 4% off (85, mostly measured at room temperature)."}, "notes": ["In our tests on crystals that have gaps under 1.5 eV and no Pb or Bi, the electronic permittivity was up to 40% off.", "The indices and the reflectance, at normal incidence, hold well below the gap and above the vibrations, and the polarisability is by Clausius and Mossotti's relation. A single permittivity is a mean over directions, and the single index and the reflectance follow from the mean electronic permittivity. The principal indices are listed lowest first, and the birefringence is their spread.", "Tensors have x along a and y in the plane of a and b, and a Born tensor is that of the atom at its site's listed position, with a row for each direction of the field.", "The listed frequencies are harmonic, at Γ and transverse, with each degenerate set given once. Stability away from Γ wasn't calculated.", "The values leave out spin–orbit coupling.", "The remaining notes are on the crystal's structure and ground state.", "The gap in r²SCAN+rVV10 is typically 20 to 30% too narrow, by our tests."], "caution": "Some of these results are doubtful; see the notes after them.", "values": {"static_permittivity": 7.98, "electronic_permittivity": 5.03, "ionic_permittivity": 2.94, "refractive_index": 2.24, "principal_refractive_indices": [2.045, 2.217, 2.45], "birefringence": 0.405, "reflectance_below_the_gap": 0.147, "electronic_polarisability_Å3_per_formula_unit": 24.0, "static_permittivity_tensor": [[7.81, 0, 0], [0, 9.36, 0], [0, 0, 6.76]], "electronic_permittivity_tensor": [[4.91, 0, 0], [0, 6.0, 0], [0, 0, 4.18]], "born_charges_e": [{"site": "Cs", "mean": 1.27, "tensor": [[1.25, -0.28, 0], [-0.09, 1.22, 0], [0, 0, 1.35]]}, {"site": "Te", "mean": -1.27, "tensor": [[-1.25, -0.39, 0], [-0.47, -1.22, 0], [0, 0, -1.35]]}], "infrared_active_frequencies_cm-1": [27, 53, 57, 63, 76, 78, 78], "permittivity_that_each_adds": [0.17, 0.0, 0.29, 0.63, 0.67, 0.32, 0.86], "other_optical_frequencies_cm-1": [36, 44, 48, 49, 57, 63, 68, 69, 72, 73, 82, 83, 171, 174], "highest_polar_longitudinal_frequency_cm-1": 99}, "structure": {"cell": {"a": 6.075, "b": 11.538, "c": 4.993}, "sites": [["Cs", "4g", 0.1645, 0.1379, 0], ["Te", "4h", 0.1374, 0.4024, 0.5]], "relaxed_in": "r²SCAN+rVV10", "starting_structure": "a calculated one from the Materials Project"}, "ground_state": {"method": "r²SCAN+rVV10", "program": "our DFT code", "energy_above_hull_meV_per_atom": 0, "magnetic_order": "none"}, "notes_on_the_results": {"notes": ["The least direct gap is only 1.40 eV in r²SCAN+rVV10, whose gaps are usually too narrow, so the electronic permittivity and the figures that grow with it may be too large. In our tests r²SCAN's ε∞ was 7% above measurement in GaAs, but 29% in Cu₂O, whose band edge has d states.", "Of the 2.94 that the ions add to the mean permittivity, 0.86 comes from the vibration at 78 cm⁻¹ (kinetic energy 51% Te and 49% Cs), 0.67 from that at 76 cm⁻¹ (58% Cs and 42% Te) and 0.63 from that at 63 cm⁻¹ (55% Cs and 45% Te). The lowest vibration that adds 0.1 or more is at 27 cm⁻¹ (68% Te and 32% Cs), and adds 0.17. The polar vibrations' mean frequency, weighted by what each adds and taken over inverse squares, is 61 cm⁻¹.", "The lowest optical vibration's kinetic energy is 68% Te and 32% Cs, and the highest one's 100% Te.", "The structure's symmetry forbids piezoelectricity.", "The remaining notes are on the crystal's structure and ground state.", "Only estimates put some other structures of this formula higher, so one may still be lower. They rest on stored DFT results in our DFT code's r²SCAN and VASP's r²SCAN, shifted by a fit to the scale of our DFT code's r²SCAN+rVV10. Only the shift depends on structures that a learned potential relaxed."]}, "run_times": {"this_property": ["Our DFT code, r²SCAN+rVV10 finite-difference Γ-point phonons with their ground state (8 atoms, 64 k-points): 29 s on 16 vCPUs (AMD EPYC).", "Our DFT code, r²SCAN DFPT permittivity and Born charges with their ground state (8 atoms, 64 k-points, further k-points of its own for the field's response): 33 s on 16 vCPUs (AMD EPYC).", "Together these used 17 vCPU-minutes."]}}